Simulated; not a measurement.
{"formula": "CaLaCo2Ge4", "space_group": "Amm2", "property": "electric field gradients and quadrupole couplings", "method": {"name": "r²SCAN", "program": "dft", "known_error": "In our tests on 74 crystals, none a known magnet or with a U, 83 quadrupole couplings lay typically 10% from the measured ones, but small ones can be far off, and in four salts with nearly degenerate d orbitals Fe's Mössbauer splittings were mostly 1.6 to 3 times too large."}, "notes": ["The gradients are for atoms at rest. Vzz is the tensor's principal value of largest size. A coupling is the size of eQVzz/h, for the isotope's tabulated quadrupole moment Q (Stone, IAEA, INDC(NDS)-0833, 2021). A site's number counts its element's sites in the structure's order.", "The gradients are those of the magnetic state, whose order, uneven filling of the orbitals or slight distortion can give a site a gradient or an asymmetry that the structure's symmetry forbids. Where it makes a site's atoms differ, the largest is given. An NQR line leaves out the hyperfine field of that order, which would split it.", "The remaining notes are on the crystal's structure and ground state.", "r²SCAN puts the magnetic metals Cr, Fe and Co too low in energy beside many of their compounds, so one that has been made can seem unstable, most of all where that element is among its competing phases."], "caution": "Some of these results are doubtful; see the notes after them.", "structure": {"cell": {"a": 4.159, "b": 4.301, "c": 16.799}, "sites": [["Ca", "2a", 0, 0, 0], ["La", "2b", 0.5, 0, 0.2178], ["Co", "2a", 0, 0, 0.7882], ["Co", "2b", 0.5, 0, 0.4252], ["Ge", "2a", 0, 0, 0.3601], ["Ge", "2a", 0, 0, 0.6503], ["Ge", "2b", 0.5, 0, 0.5605], ["Ge", "2b", 0.5, 0, 0.8599]], "relaxed_in": "r²SCAN", "starting_structure": "a calculated one from the Open Quantum Materials Database"}, "values": {"sites": {"Ca": {"Vzz_1e21_V_per_m2": 0.79, "asymmetry": 0.4, "isotope": "43Ca", "quadrupole_coupling_size_MHz": 0.779, "highest_NQR_line_MHz": 0.164}, "La": {"Vzz_1e21_V_per_m2": 4.13, "asymmetry": 0.73, "isotope": "139La", "quadrupole_coupling_size_MHz": 20.6, "highest_NQR_line_MHz": 4.16}, "Co1": {"Vzz_1e21_V_per_m2": -1.15, "asymmetry": 0.46, "Vzz_axis": "along c (towards a neighbouring Ge)", "isotope": "59Co", "quadrupole_coupling_size_MHz": 11.7, "highest_NQR_line_MHz": 2.45}, "Co2": {"Vzz_1e21_V_per_m2": -1.42, "asymmetry": 0.82, "Vzz_axis": "along c (towards a neighbouring Ge)", "isotope": "59Co", "quadrupole_coupling_size_MHz": 14.5, "highest_NQR_line_MHz": 2.87}, "Ge1": {"Vzz_1e21_V_per_m2": 8.3, "asymmetry": 0.67, "isotope": "73Ge", "quadrupole_coupling_size_MHz": 39.3, "highest_NQR_line_MHz": 6.31}, "Ge2": {"Vzz_1e21_V_per_m2": 8.14, "asymmetry": 0.11, "isotope": "73Ge", "quadrupole_coupling_size_MHz": 38.6, "highest_NQR_line_MHz": 6.42}, "Ge3": {"Vzz_1e21_V_per_m2": 9.34, "asymmetry": 0.39, "isotope": "73Ge", "quadrupole_coupling_size_MHz": 44.3, "highest_NQR_line_MHz": 7.28}, "Ge4": {"Vzz_1e21_V_per_m2": -6.81, "asymmetry": 0.1, "isotope": "73Ge", "quadrupole_coupling_size_MHz": 32.3, "highest_NQR_line_MHz": 5.37}}}, "ground_state": {"method": "r²SCAN", "program": "dft", "energy_above_hull_meV_per_atom": 34, "magnetic_order": "antiferromagnetic"}, "notes_on_the_results": {"notes": ["At Co2, a coarser mesh of k-points changes the gradient by 5%.", "By Löwdin's projections, Co1's d orbitals hold 7.95 electrons, and dxy + dx²−y² − (dxz + dyz)/2 − dz² is −0.04, with z along the axis of Vzz; Co2's d orbitals hold 8.03 electrons, and dxy + dx²−y² − (dxz + dyz)/2 − dz² is +0.01, with z along the axis of Vzz. These counts move charge from anions to cations, so they compare only between sites with like neighbours, and to about 0.03 electron. A positive imbalance makes Vzz more positive, but uneven p orbitals, which aren't counted, often outweigh it.", "At Ca, La, Ge1, Ge2, Ge3 and Ge4, a coarser mesh of k-points may change the gradient by up to a quarter, or by 0.04 × 10²¹ V/m² where it is small.", "Where the asymmetry is near 1, Vzz's sign and axis say little.", "The remaining notes are on the crystal's structure and ground state.", "Only some starts reach its moments, and DFT often gives such a metal moments that the real one lacks, so this one's may not be real."]}, "run_times": {"this_property": ["r²SCAN single point with electric field gradients, 2 runs (16 atoms, spin-polarised): 3.7 min (288 k-points) and 5.8 min (640 k-points) on 16 vCPUs (AMD EPYC).", "r²SCAN single point (16 atoms, 288 k-points, spin-polarised): 4.8 min on 16 vCPUs (AMD EPYC).", "Together these used 3.8 vCPU-hours."]}}